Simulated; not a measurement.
{"formula": "Ca3Mg2Ag7", "space_group": "R-3m", "property": "plasma frequency and Fermi velocity", "method": {"name": "r²SCAN", "program": "The DFT code and BoltzTraP2 26.3.1", "known_error": "In our tests on 28 metals, its plasma frequencies missed the measured ones by 13% in the median and were mostly too high, most of all in the magnets Fe and FeSn, at 1.7 and 2.6 times the measured."}, "notes": ["BoltzTraP2 interpolated the bands from 1794 irreducible k-points. The sums over the Fermi surface are at 300 K, without spin–orbit coupling. The plasma frequency is Drude's, unscreened. All electrons are taken to have one mean free path λ, which isn't calculated. Correlations that make electrons heavier are left out."], "structure": {"cell": {"a": 5.775, "c": 27.171}, "sites": [["Ca", "3a", 0, 0, 0], ["Ca", "6c", 0, 0, 0.1397], ["Mg", "6c", 0, 0, 0.3332], ["Ag", "3b", 0, 0, 0.5], ["Ag", "18h", 0.165, 0.835, 0.2501]], "relaxed_in": "r²SCAN", "starting_structure": "a calculated one from the Alexandria database"}, "values": {"plasma_frequency_eV": 5.23, "rms_fermi_velocity_1e5_m_per_s": 7.01, "resistivity_times_mean_free_path_1e-16_ohm_m2": 14.1, "lowest_plasma_frequency_eV": 4.82, "highest_plasma_frequency_eV": 5.97, "resistivity_times_mean_free_path_along_best_axis_1e-16_ohm_m2": 11.1, "resistivity_times_mean_free_path_along_worst_axis_1e-16_ohm_m2": 16.2}, "ground_state": {"method": "r²SCAN", "program": "dft", "energy_above_hull_meV_per_atom": 28, "magnetic_order": "none"}, "notes_on_the_results": {"notes": ["The plasma frequency is 4.82 eV in the ab plane and 5.97 along c, with a root mean square of 5.23. On their own k-mesh, these sums have 0.46 states per eV and atom at the Fermi level.", "The resistivity times λ is 16.2 × 10⁻¹⁶ Ω m² in the ab plane and 11.1 along c, with a harmonic mean of 14.1."]}, "run_times": {"this_property": ["r²SCAN single point with band energies (12 atoms, 196 k-points, bands at 40 k-points): 22 s on 4 vCPUs (AMD EPYC).", "r²SCAN single point with band energies, 10 runs (12 atoms, 196 k-points): from 8 s (bands at 98 k-points) to 38 s (bands at 320 k-points) on 16 vCPUs (AMD EPYC), summing to 4.5 min.", "BoltzTraP2, band interpolation and Boltzmann transport, 5 runs (12 atoms, 10 bands): from 6 s (40 irreducible k-points) to 25 s (1,794 irreducible k-points) on 4 vCPUs (Intel Xeon), summing to 61 s.", "Together these used 78 vCPU-minutes."]}}